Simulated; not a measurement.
{"formula": "NiRh4Al5", "space_group": "P4/mmm", "property": "Bader charges", "method": {"name": "r²SCAN, with Bader's analysis of the density", "program": "our DFT code", "known_error": "In our tests on over 100 crystals, our DFT code's and VASP's mean charges of an element differed by 0.01 e in the median, and by about 0.3 e at most, in perchlorates, where our DFT code's match a calculation with all the electrons."}, "notes": ["Sites are numbered by element in the order of the structure's list, and are given only where an element's atoms differ by 0.05 e or more.", "A Bader charge is not an oxidation state: in a salt it's usually smaller, and in an alloy it also counts how the atoms share the space.", "Our own script averages the atoms' charges, and gives any maximum of the density on a bond between two like atoms of a non-metal or metalloid to those atoms.", "Electrons between the atoms, as in an electride, count as an atom's unless the density has a maximum there."], "structure": {"cell": {"a": 2.971, "c": 14.651}, "sites": [["Ni", "1a", 0, 0, 0], ["Rh", "2g", 0, 0, 0.1943], ["Rh", "2g", 0, 0, 0.3981], ["Al", "1d", 0.5, 0.5, 0.5], ["Al", "2h", 0.5, 0.5, 0.0925], ["Al", "2h", 0.5, 0.5, 0.2958]], "relaxed_in": "r²SCAN", "starting_structure": "a calculated one from the Alexandria database"}, "values": {"mean_charges_e": {"Ni": -1.69, "Rh": -2.12, "Al": 2.04}, "charges_of_unlike_sites_e": {"Rh1": -2.15, "Rh2": -2.09, "Al1": 2.1, "Al2": 1.94, "Al3": 2.1}, "mean_basin_volumes_Å3": {"Ni": 17.3, "Rh": 21.5, "Al": 5.2}}, "ground_state": {"method": "r²SCAN", "program": "our DFT code", "energy_above_hull_meV_per_atom": 11, "magnetic_order": "none"}, "run_times": {"this_property": ["Our DFT code, r²SCAN single point with Bader charges (10 atoms, 676 k-points): 30 s on 4 vCPUs (AMD EPYC)."]}}